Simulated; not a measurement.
{"step": "Ni(tmeda)Cl2* + AlH2* → Ni(tmeda)Cl* + AlH2Cl*", "abbreviations": {"tmeda": "tetramethylethylenediamine, C6H16N2"}, "face": "Ni₂Al₃(10-11)", "about": "Part of a network of reactions for the thermal atomic layer deposition of Ni2Al3 on itself. The slab was cut from the crystal at rev-vdW-DF2's lattice (a = 4.023, c = 4.895 Å), and is 8.5 Å thick, with its lowest 56% of atoms held and Al outermost. In rev-vdW-DF2 it had the lowest surface energy of 27 endings of 9 low-index faces that aren't polar, each in its smallest cell, at chemical potentials midway between those of the film's equilibria with its two neighbouring solids. In rev-vdW-DF2's tests of this slab with Cl, CO and an adatom, a finer k-mesh than the energies' moved an energy of adsorption by up to 0.01 eV (0.9%), a wider cell (where the site was the same) by 0.01 eV (0.9%), and more held layers by 0.04 eV (2.9%), where the percentages are of those energies' mean size.", "method": "Plane-wave PAW DFT in our DFT code. rev-vdW-DF2 made the structures and vibrations, from starts that learned potentials proposed, and r²SCAN+rVV10, optB88-vdW and RPBE are single points on those structures. optB88-vdW is close kin to rev-vdW-DF2, so their agreement shows little, and RPBE has no dispersion, so it binds large fragments too weakly. A star marks what is adsorbed. Each fragment is alone in its cell on a clean face, where a film that grows is crowded and rough. Energies are electronic, with no zero-point energy unless they say so. The slab is Al96Ni48, with its lowest 80 atoms held, in a cell of 1.93 nm² by 27.5 Å, with a dipole correction. Its k-mesh is 2×2 shifted for structures and 3×3 for energies, which are extrapolated from a Gaussian smearing of 0.2 eV. Each energy had a search for lower electronic states. rev-vdW-DF2's also tested for a magnet, and the other methods have spin only where it found one. Wavenumbers are with the slab held still, so by the reduced mass the stretch of a bond to one of its atoms is too low, by up to about half where that atom is much the lighter. Reactants and products are each at their lowest found, and apart, from runs that aren't among those timed here. For a metal complex that any cycle doses, a whole silane, H2, O2, O3 and N2O, that is only among the forms in which it lands from the gas. Atoms count as bonded within 1.22 times the sum of their covalent radii plus 0.1 Å, and hollows of different stacking aren't told apart.", "search": "The learned potential PET-MAD began 36 scans and 80 guesses with the bonds half made, and refined the lowest, which it also tried at 24 other places. Another learned potential climbed from 32 copies of the lowest tops. DFT tried 3 of the lowest paths, and a lower one may exist. Moves between sites and conformers are taken to be faster than the step. One calculator jumped between all these structures, which is the likely cause of any warning on its trajectory's energy.", "known_errors": ["Against 15 barriers of small molecules on Ru, Rh, Ir and NiAl, derived from measurements (three are those of functionals that match molecular beams, one of them RPBE), the mean absolute error was 0.41 eV (46% of the mean size) in rev-vdW-DF2, 0.50 (55%) in r²SCAN+rVV10, 0.35 (39%) in optB88-vdW and 0.16 (18%) in RPBE. On average rev-vdW-DF2 put the 7 from the gas 0.56 eV (77%) too low, the 5 splittings on the surface 0.29 eV (31%) too low and the 3 recombinations 0.28 eV (22%) too high. In rev-vdW-DF2, 29 differences between them of over 0.2 eV (0.87 on average) were 58% off, and 86% had the right sign. So rev-vdW-DF2 missed our pass mark (0.2 eV and 25%, with differences under 50% off and 85% right in sign). RPBE met it. Trends between faces are barely tested. No measured case had a halogen, a precursor or a large ligand, or was on Mo or a silicide.", "In all 26 whole reactions that were checked against tabulated enthalpies (of metal halides, carbonyls and RuO₄), all four methods put the way from the gaseous precursor to the film too far uphill, by a mean 1.6 to 1.9 eV a molecule (47% to 57% of the mean size). Their spread doesn't show this error, and how it's shared among the steps is unknown.", "A random 162 steps were searched again on PET-MAD alone, about three times as hard and from another seed. In rev-vdW-DF2 its top was over 0.1 eV lower (about 14% of a typical barrier) in 24, and that much higher in 11. Only 10 of the lower ones were converged saddles that lead to the products, and those were at most 0.5 eV lower.", "As a test of the program alone, VASP made r²SCAN+rVV10 single points on the same structures for 1099 steps of smaller fragments without spin. Its barriers differed from our DFT code's by a mean 0.004 eV (0.6% of their mean size), and by at most 0.03."], "outcome": "The top is a saddle that was converged on DFT's forces, with a negative curvature along its mode. DFT relaxations from its two sides gave the structures before and after it. Those could stop at 0.05 eV/Å, so either may be a shelf and no true minimum.", "top_above_the_reactants_eV": {"r²SCAN+rVV10": 0.69, "optB88-vdW": 0.54, "RPBE": 0.6}, "reaction_energy_eV": {"rev-vdW-DF2": -0.49, "r²SCAN+rVV10": -0.45, "optB88-vdW": -0.54, "RPBE": -0.73, "range": "0.28 eV, 51% of their mean size (0.09 eV without RPBE)", "signs": "agree"}, "rates": {"about": "By transition-state theory, at kT/h over the highest in free energy of the top and the two sides, with no tunnelling, diffusion or count of equivalent paths. Where two fragments meet, a constant is per site, and is to be multiplied by both coverages. The adsorbate's atoms vibrate harmonically on a rigid slab, with imaginary modes and those under 50 cm⁻¹ raised to that, which understates the entropy of what is loosely bound.", "°C": [200, 300, 400], "forward": {"rev-vdW-DF2_zero_point_change_to_the_top_eV": -0.01, "rev-vdW-DF2_prefactor_over_the_top_at_300_°C_per_s": "6.7e+12", "log10_rate_constant_per_s": {"rev-vdW-DF2": [6.5, 7.7, 8.5], "r²SCAN+rVV10": [5.5, 6.8, 7.8], "optB88-vdW": [7.1, 8.1, 8.9], "RPBE": [6.4, 7.6, 8.4], "range": [1.6, 1.3, 1.1], "range_without_RPBE": [1.6, 1.3, 1.1]}}, "backward": {"rev-vdW-DF2_zero_point_change_to_the_top_eV": 0.0, "rev-vdW-DF2_prefactor_over_the_top_at_300_°C_per_s": "5.5e+12", "log10_rate_constant_per_s": {"rev-vdW-DF2": [1.2, 3.2, 4.7], "r²SCAN+rVV10": [0.6, 2.8, 4.3], "optB88-vdW": [1.2, 3.3, 4.7], "RPBE": [-1.5, 1.0, 2.8], "range": [2.7, 2.3, 1.9], "range_without_RPBE": [0.6, 0.5, 0.4]}}}, "in_rev-vdW-DF2": {"apart": {"Ni(tmeda)Cl2*": "Ni to 4 Al; N to 1 Al; Cl to 1 Al (×2)", "AlH2*": "Al to 4 Al; H to 1 Al (×2)", "AlH2Cl*": "Al to 2 Al; Cl to 1 Al; H to 1 Al", "Ni(tmeda)Cl*": "Ni to 4 Al; N to 1 Al; Cl to 1 Al"}, "along_the_path": {"before": {"eV_against_the_top_on_the_structures_mesh": -0.37, "parting_Ni1–Cl27_Å": 2.65, "forming_Cl27–Al28_Å": 4.08, "bonded": "Ni to 4 Al; N to 1 Al; Cl to 1 Al (×2); Al to 4 Al; H to 1 Al"}, "top": {"eV_against_the_top_on_the_structures_mesh": 0.0, "parting_Ni1–Cl27_Å": 3.21, "forming_Cl27–Al28_Å": 2.8, "bonded": "Ni to 4 Al; N to 1 Al; Cl to 1 Al (×2); Al to 2 Al; H to 1 Al"}, "after": {"eV_against_the_top_on_the_structures_mesh": -0.33, "parting_Ni1–Cl27_Å": 4.71, "forming_Cl27–Al28_Å": 2.21, "bonded": "Ni to 4 Al; N to 1 Al; Cl to 1 Al; Al to 2 Al; H to 1 Al"}}, "at_the_top": {"bonds_to_the_slab_Å": {"Ni1–Al(s)": [2.37, 2.39, 2.48, 2.48], "N17–Al(s)": [2.29], "Cl26–Al(s)": [2.38], "Cl27–Al(s)": [2.41], "Al28–Al(s)": [2.54, 2.71], "H30–Al(s)": [1.72]}, "own_bonds_Å": {"Ni1–N6": 2.15, "C2–N6": 1.48, "N6–C7": 1.48, "N6–C11": 1.49, "C11–C14": 1.52, "C14–N17": 1.5, "N17–C18": 1.48, "N17–C22": 1.48, "Ni1–Cl26": 2.36, "Cl27–Al28": 2.8, "Al28–H29": 1.6, "Al28–H30": 1.72}, "bader_charge_e": -3.47, "bader_charges_e": {"Ni1": -1.23, "C2": 0.29, "N6": -0.93, "C7": 0.29, "C11": 0.29, "C14": 0.26, "N17": -1.08, "C18": 0.28, "C22": 0.28, "Cl26": -0.75, "Cl27": -0.82, "Al28": 0.97}, "work_function_eV": {"clean": 3.88, "with_it": 3.43}, "largest_move_of_a_slab_atom_Å": 0.33, "wavenumbers_cm-1": "119i 53 62 67 73 81 112 124 130 139 154 155 166 169 183 187 206 210 219 245 252 262 283 293 300 313 325 341 374 435 442 446 460 487 518 638 780 804 849 957 974 994 1004 1048 1056 1075 1086 1120 1131 1170 1172 1211 1219 1222 1263 1308 1329 1377 1383 1392 1404 1410 1413 1421 1424 1428 1434 1440 1444 1447 1447 1457 1461 1823 2858 2878 2888 2897 2902 2907 2920 2970 2979 2989 3015 3019 3022 3023 3025 3061", "structure_Å": "Ni1 0.00 0.00 1.56; C2 -0.19 -0.54 4.52; H3 0.77 -1.06 4.41; H4 -0.72 -0.90 5.42; H5 0.02 0.53 4.64; N6 -1.02 -0.73 3.31; C7 -2.23 0.11 3.44; H8 -1.94 1.17 3.47; H9 -2.89 -0.05 2.58; H10 -2.78 -0.14 4.37; C11 -1.46 -2.15 3.23; H12 -2.11 -2.37 4.10; H13 -2.09 -2.25 2.32; C14 -0.28 -3.11 3.17; H15 0.07 -3.33 4.19; H16 0.55 -2.62 2.64; N17 -0.51 -4.42 2.48; C18 -1.75 -5.05 3.01; H19 -1.86 -6.06 2.58; H20 -1.70 -5.12 4.11; H21 -2.63 -4.46 2.72; C22 0.63 -5.29 2.86; H23 0.53 -6.27 2.38; H24 0.65 -5.42 3.96; H25 1.57 -4.83 2.54; Cl26 1.11 1.84 2.53; Cl27 2.64 -1.61 2.42; Al28 5.40 -1.95 2.18; H29 5.90 -1.80 3.69; H30 5.00 -0.35 1.69; Al(s) -0.88 -1.51 -0.04; Al(s) 1.22 1.64 0.17; Al(s) -1.41 1.12 -0.01; Al(s) 1.81 -1.05 0.23; Al(s) -0.54 -4.24 0.20; Al(s) 5.15 -3.30 0.05; Al(s) 4.75 -0.49 -0.01"}}, "notes": ["Whatever has over nine atoms other than H is in a wider cell than the rest. Each energy is taken against its own cell's clean slab."], "run_times": ["a search for a fragment's poses with the learned potential PET-MAD (171 atoms): 2,058 s on 16 vCPUs (Intel Xeon).", "a search for a step's saddles with the learned potential PET-MAD (174 atoms): 9,113 s on 16 vCPUs (Intel Xeon).", "rev-vdW-DF2 search for a saddle and its ends in our DFT code, with the learned potential PET-MAD choosing the steps, 2 runs (174 atoms): 1,451 to 6,448 s each on 16 vCPUs (AMD EPYC, Intel Xeon).", "rev-vdW-DF2 relaxation of a slab in our DFT code (144 atoms): 128 s on 16 vCPUs (Intel Xeon).", "rev-vdW-DF2 single point on a slab in our DFT code, with a search for lower electronic states, 2 runs (144 atoms): 99 to 707 s each on 16 vCPUs (AMD EPYC, Intel Xeon).", "r²SCAN+rVV10 single point on a slab in our DFT code, with a search for lower electronic states, 2 runs (144 to 174 atoms): 380 to 447 s each on 16 vCPUs (AMD EPYC, Intel Xeon).", "optB88-vdW single point on a slab in our DFT code, with a search for lower electronic states, 2 runs (144 to 174 atoms): 102 to 170 s each on 16 vCPUs (AMD EPYC).", "RPBE single point on a slab in our DFT code, with a search for lower electronic states, 2 runs (144 to 174 atoms): 76 to 119 s each on 16 vCPUs (AMD EPYC, Intel Xeon).", "searches for saddles and their ends with a learned potential, and not DFT (174 atoms): 24 s on one shared H100.", "a run of our DFT code that needed more memory (174 atoms): 279 s on 16 vCPUs (AMD EPYC).", "rev-vdW-DF2 single point on a slab in our DFT code, with a search for lower electronic states (174 atoms): 259 s on 32 vCPUs (AMD EPYC).", "rev-vdW-DF2 force constants of an adsorbate by finite differences in our DFT code, 5 runs (174 atoms): 1,190 to 5,078 s each on 16 vCPUs (AMD EPYC, Intel Xeon)."]}